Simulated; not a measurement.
{"formula": "Ca2Pd4AuSb3", "space_group": "P-4m2", "property": "optical response and colour of a metal", "method": {"name": "r²SCAN", "program": "dft", "known_error": "In our tests on 21 metals, its reflectance near 633 nm missed the measured one by 4 percentage points in the median, but by 19 to 28 in copper, TiN and AuAl₂, and in an earlier test by 38 in VN."}, "notes": ["The spectrum is that of independent particles, without local fields or spin–orbit coupling. The free electrons' damping isn't calculated, but taken as 0.1 eV. The transitions between bands are smeared by 0.1 eV, and their lifetimes, which would smooth peaks and dips, are left out.", "A reflectance is a flat surface's at normal incidence, and the colour is that of its mirror reflection in daylight. They and ε are means over polarisations. The film is free-standing and has that mean ε, and the sunlight is AM1.5G. The sphere is far smaller than the wavelength, and a value for a range is a mean over photon energy.", "The lowest plasmon is taken as the first energy at which ε₁ rises through zero with an ε₂ under 2, or under 5 if that zero is sharp. The strongest peak of energy loss can lie far higher. Over 8 eV ε₁ often grazes zero, so the plasmon can be many eV wide, and another zero could have counted. Its energy hasn't been tested against measurement."], "structure": {"cell": {"a": 4.443, "c": 11.04}, "sites": [["Ca", "2g", 0, 0.5, 0.2538], ["Pd", "1a", 0, 0, 0], ["Pd", "1b", 0.5, 0.5, 0], ["Pd", "2g", 0, 0.5, 0.6378], ["Au", "1c", 0.5, 0.5, 0.5], ["Sb", "1d", 0, 0, 0.5], ["Sb", "2g", 0, 0.5, 0.868]], "relaxed_in": "r²SCAN", "starting_structure": "a calculated one from the Alexandria database"}, "values": {"unscreened_plasma_energy_of_free_electrons_eV": 4.41, "least_unscreened_plasma_energy_over_polarisations_eV": 3.42, "polarisation_of_plasmon_and_onset": "across c", "lowest_plasmon_eV": 12.66, "interband_onset_eV": null, "reflectance_percent": {"450 nm": 40, "550 nm": 51, "633 nm": 58, "650 nm": 60}, "permittivity_at_633_nm": {"ε1": -6.4, "ε2": 10}, "interband_ε2": {"0.5 eV": 54, "0.75 eV": 31, "1 eV": 25, "1.25 eV": 18, "1.5 eV": 18, "2 eV": 9.2, "3 eV": 6.6, "5 eV": 6.4}, "plasmonic_quality_−ε1/ε2_at_633_nm": 0.64, "colour_CIELAB": {"L*": 76, "a*": 3, "b*": 10, "C*": 11}, "sunlight_absorbed_by_an_opaque_piece_percent": 40, "daylight_through_a_10_nm_film_percent": 44, "width_of_hyperbolic_range_eV": 0.0, "absorption_of_a_small_sphere_in_water_um2_per_um3": {"400 to 700 nm": 29, "700 to 1350 nm": 7.0}, "mean_interband_ε2_from_800_to_2500_nm": 26}, "ground_state": {"method": "r²SCAN", "program": "dft", "energy_above_hull_meV_per_atom": 49, "magnetic_order": "none"}, "notes_on_the_results": {"notes": ["The free electrons' plasma energy is 4.41 eV (4.8 across c and 3.4 along c). The plasmon is given for light polarised across c, where the crystal conducts best. That polarisation's ε₁ first rises through zero at 2.37 eV, but with an ε₂ of 8.7 that is too damped to count as a plasmon. The lowest zero that is sharp, or has little loss, is the plasmon at 12.66 eV.", "For light polarised across c, the ε₂ of the transitions between bands is already over 1 at 0.3 eV, the lowest energy that is looked at, so no onset is given. A clear window, in which it stays under 1 just above the plasmon, is looked for only where the plasmon lies under 5 eV.", "At 633 nm, by axis, ε is −4.0 + 9.9i across c and −11 + 10i along c. Depending on the polarisation, it reflects 52% across c and 70% along c, a contrast of 18 points.", "The absorption of a small sphere of it in water has no strong, clear peak between 0.5 and 5 eV, but rises to 59 μm² per μm³ by 5 eV. The sphere's plasmon needs ε₁ near −3.5 and a small ε₂.", "From 5.03 eV to 6.03 eV, ε₁ is negative for one polarisation and positive for another, and that is the widest of several such stretches. But to count as hyperbolic it has to be larger in size than ε₂ in both, and no such range is 0.05 eV wide. Within that stretch it comes nearest at 5.13 eV, where ε is 0.58 + 5.8i across c and −0.74 + 7.0i along c."]}, "run_times": {"this_property": ["r²SCAN single point with independent-particle optics (10 atoms, 294 k-points, 147-point k-mesh for the optics, 173 bands, k·p interpolation between the k-points): 88 s on 4 vCPUs (AMD EPYC)."]}}